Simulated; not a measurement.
{"formula": "Mn3Si", "space_group": "Fm-3m", "property": "relaxed structure and ground state", "method": {"name": "r²SCAN+D4", "program": "dft", "in_general": "The crystal is relaxed with density functional theory in a plane-wave PAW code, using r²SCAN+D4, with spin. That is r²SCAN, a meta-GGA functional, with the D4 correction for dispersion forces. DFT starts from a learned potential's guess (PET-MAD or PET-OMat) where that lies near the starting structure, and from the starting structure too where the guess goes far. A few collinear magnetic orders are tried wherever a moment survives, and the relaxation keeps the starting symmetry unless such an order lowers it. All this is at 0 K, for perfectly ordered crystals, without zero-point energy, spin–orbit coupling or a Hubbard U. D4 adds an attraction between pairs of atoms, whose strength goes by their elements, their numbers of neighbours and their estimated charges, and a term for triples. For many elements the pairs' strength can change abruptly with the number of neighbours, which put steps of up to 40 meV per atom in the energies of their measured crystals as we scaled the cells. Such steps turned up with Be, Na, Mg, K, Ca, Cr, Mn, Fe, Co, Ni, Rb, Sr, Tc, Ru, Pd, In, Sn, Cs, Ba, Eu, Re, Os, Tl and Pb, though seldom with some of them. Smaller ones, of up to about 7 meV per atom, also turned up with some of the other elements, most often Mo and W."}, "notes": ["The dispersion term of r²SCAN+D4 can change abruptly with an atom's number of neighbours. As we scaled measured crystals' cells, this put steps of up to 36 meV per atom in the energies of some with Mn. We didn't check this crystal or its elements' references for such a step. One could make its cell and energy wrong."], "structure": {"cell": {"a": 5.628}, "sites": [["Mn", "4a", 0, 0, 0], ["Mn", "8c", 0.25, 0.25, 0.25], ["Si", "4b", 0.5, 0.5, 0.5]], "relaxed_in": "r²SCAN+D4", "starting_structure": "a measured one from the Crystallography Open Database", "before_relaxation": {"space_group": "Fm-3m", "cell": {"a": 5.722}, "sites": [["Mn", "4a", 0, 0, 0], ["Mn", "8c", 0.25, 0.25, 0.25], ["Si", "4b", 0.5, 0.5, 0.5]]}}, "values": {"volume_Å3_per_atom": 11.14, "density_g_per_cm3": 7.19, "formation_energy_eV_per_atom": -0.245, "band_gap_eV": 0.0, "magnetic_order": "ferrimagnetic", "net_spin_moment_μB_per_formula_unit": 1.0, "largest_atomic_spin_moment_μB": 3.04}, "measured": ["Measured at an unlisted temperature: a = 5.722 Å (Acta Chemica Scandinavica, 1960; COD 9015794). The relaxed volume is 4.8% smaller."], "notes_on_the_results": {"notes": ["Relaxed Mn₃Si: space group Fm-3m, 4 atoms in the primitive cell, 11.14 Å³ per atom, 7.19 g/cm³", "Neighbours: Mn1 has 8 Mn at 2.44 Å and 6 Si at 2.81 Å. Mn2 has 4 Si at 2.44 Å and 10 Mn (4 at 2.44 and 6 at 2.81 Å). Si has 14 Mn (8 at 2.44 and 6 at 2.81 Å). The shortest Si–Si distance is 3.98 Å.", "Formation energy: −0.245 eV per atom, from antiferromagnetic δ-Mn (space group Im-3m, not its usual form) and Si (space group Fd-3m).", "Magnetism: ferrimagnetic, with a net moment of 1.00 μB per formula unit (μ₀M = 0.262 T). Spins are opposed in all of the Mn1–Mn2 pairs at 2.44 Å and in none of the Mn2–Mn2 pairs at 2.81 Å. The moments within atomic spheres, whose radii are about 0.4 of each atom's shortest bond and so grow with it, are Mn1 3.04, Mn2 −1.07, Si 0.07 μB.", "This is the lowest state found from 14 collinear starts. On the structure relaxed from parallel spins, rougher runs with fewer k-points give the states these energies in meV per Mn, by the share of pairs that are opposed: parallel on Mn1 with Mn2 opposed, −102; this order (all of Mn1–Mn2 at 2.41 Å and none of Mn2–Mn2 at 2.78 Å), −102; half of Mn1–Mn2 at 2.41 Å and none of Mn2–Mn2 at 2.78 Å (0.6 to 2.9 μB on Mn), −72; parallel (0.7 to 1.6 μB on Mn), 0. With each relaxed and with the full k-points, this state lies 117 meV per Mn below the state that is the list's zero. The list leaves out further states, from −56 up.", "Band gap (r²SCAN+D4): none, so it is a metal. The density of states at the Fermi level, averaged over about 0.1 eV, is 0.51 per eV per atom. Its spin polarisation is 100%, in favour of the majority spin. It is a half-metal: the minority spin has a gap of 1.14 eV, with the Fermi level 0.40 eV above the gap's lower edge."]}, "run_times": {"this_calculation": ["r²SCAN+D4 single point, 15 runs: from 3 s (4 atoms, 6×6×6 k-mesh, spin-polarised) to 24 s (8 atoms, 512 k-points, spin-polarised, light settings) on 4 vCPUs, summing to 2.0 min.", "r²SCAN+D4 relaxation, 5 runs (4 atoms, spin-polarised): from 6 s (1,024 k-points, 5 steps) to 10 s (9×9×9 k-mesh, 8 steps) on 4 vCPUs (AMD EPYC), summing to 40 s.", "r²SCAN+D4 relaxation, 6 runs (spin-polarised): from 5 s (4 atoms, 17×17×17 k-mesh, 4 steps) to 12 s (8 atoms, 490 k-points, 12 steps) on 16 vCPUs, summing to 46 s.", "r²SCAN+D4 single point, 2 runs (spin-polarised, light settings): 9 s (4 atoms, 9×9×9 k-mesh) and 2.6 min (8 atoms, 512 k-points) on 4 vCPUs (AMD EPYC).", "r²SCAN+D4 single point with band energies, 2 runs (4 atoms, 17×17×17 k-mesh, spin-polarised): 8 s (bands at 11 k-points) and 10 s (bands at 177 k-points) on 4 vCPUs (AMD EPYC).", "Together these used 35 vCPU-minutes."]}}